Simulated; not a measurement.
{"formula": "BaMg3Sn3", "space_group": "P2_1/m", "property": "electric field gradients and quadrupole couplings", "method": {"name": "r²SCAN", "program": "dft", "known_error": "In our tests on 74 crystals, 83 quadrupole couplings of various elements lay typically 10% from the measured ones, and within 25% four times in five, though small ones can be far off."}, "notes": ["The gradients are for atoms at rest. Vzz is the tensor's principal value of largest size. A coupling is the size of eQVzz/h, for the isotope's tabulated quadrupole moment Q (Stone, IAEA, INDC(NDS)-0833, 2021). A site's number counts its element's sites in the structure's order.", "Spin–orbit coupling is left out, which can move the gradients at and beside Sn. In our tests it moved some heavy elements' by next to nothing, and Bi's in Bi₂Se₃ by over half.", "The remaining notes are on the crystal's structure and ground state.", "r²SCAN puts grey tin, the reference for Sn, about 0.1 eV per atom too far below white tin, the metal (against the real difference in Mehl et al., arXiv:2010.07168). So a metal's formation energy can be about 0.1 eV too high for each Sn atom, as our fit to measured intermetallics also finds, with a wide scatter. That changes its energy above the hull only where elemental Sn is a competing phase."], "caution": "Some of these results are doubtful; see the notes after them.", "structure": {"cell": {"a": 7.891, "b": 4.983, "c": 10.654, "beta": 94.5}, "sites": [["Ba", "2e", 0.0688, 0.25, 0.2011], ["Mg", "2e", 0.2235, 0.25, 0.6383], ["Mg", "2e", 0.5246, 0.25, 0.4066], ["Mg", "2e", 0.6228, 0.25, 0.9918], ["Sn", "2e", 0.2509, 0.25, 0.9045], ["Sn", "2e", 0.5907, 0.25, 0.7107], ["Sn", "2e", 0.8805, 0.25, 0.5237]], "relaxed_in": "r²SCAN", "starting_structure": "a calculated one from the Alexandria database"}, "values": {"sites": {"Ba": {"Vzz_1e21_V_per_m2": 1.1, "asymmetry": 0.8, "isotope": "137Ba", "quadrupole_coupling_size_MHz": 6.3, "highest_NQR_line_MHz": 3.47}, "Mg1": {"Vzz_1e21_V_per_m2": -1.11, "asymmetry": 0.92, "Vzz_axis": "at 42° to its shortest bond (to Sn)", "isotope": "25Mg", "quadrupole_coupling_size_MHz": 5.34, "highest_NQR_line_MHz": 1.43}, "Mg2": {"Vzz_1e21_V_per_m2": 1.72, "asymmetry": 0.91, "Vzz_axis": "at 83° to its shortest bond (to Sn)", "isotope": "25Mg", "quadrupole_coupling_size_MHz": 8.26, "highest_NQR_line_MHz": 2.22}, "Mg3": {"Vzz_1e21_V_per_m2": 1.81, "asymmetry": 0.44, "Vzz_axis": "at 81° to its shortest bond (to Sn)", "isotope": "25Mg", "quadrupole_coupling_size_MHz": 8.69, "highest_NQR_line_MHz": 2.52}, "Sn1": {"Vzz_1e21_V_per_m2": 17.4, "asymmetry": 0.02}, "Sn2": {"Vzz_1e21_V_per_m2": 24.1, "asymmetry": 0.19}, "Sn3": {"Vzz_1e21_V_per_m2": -22.5, "asymmetry": 0.16}}}, "ground_state": {"method": "r²SCAN", "program": "dft", "energy_above_hull_meV_per_atom": 103, "magnetic_order": "none"}, "notes_on_the_results": {"notes": ["At Ba, Sn1, Sn2 and Sn3, a coarser mesh of k-points may change the gradient by up to a quarter, or by 0.04 × 10²¹ V/m² where it is small.", "Where the asymmetry is near 1, Vzz's sign and axis say little."]}, "run_times": {"this_property": ["r²SCAN single point with electric field gradients, 2 runs (14 atoms): 15 s (200 k-points) and 25 s (432 k-points) on 16 vCPUs."]}}